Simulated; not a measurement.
{"material": "amorphous As₃₂Ge₁₈Se₃₁S₁₉", "family": "infrared chalcogenide glasses", "design": {"base": "As", "second": "Ge", "second_percent": 18, "third": "S", "third_percent": 19, "fourth": "Se", "fourth_percent": 31}, "nominal_atomic_percent": {"As": 32.0, "Ge": 18.0, "S": 19.0, "Se": 31.0}, "method": "One cell of this glass, which learned potentials quenched from the melt and DFT then relaxed. One cell's values scatter about the glass's. The melts were cooled under a load, which was chosen to bring six trial glasses near their measured densities. So fast a quench leaves more disorder than a real glass has, and the composition may really crystallise or unmix. VASP then calculated the cells in r²SCAN+rVV10 at one k-point, without spin. A cell counts as relaxed if no force is over 0.15 eV/Å. A learned potential proposes how the ions follow a strain or a field, and directions in which it slides are pinned. That can leave one cell's modulus a fifth too high. The moduli are Voigt's averages, an upper bound. Neighbours are counted within 0.4 Å of the sum of their covalent radii but not across four-membered rings, and their means are over the atoms. The mean bond length averages each kind of bond's median. The formation energy is from the elements' crystals and molecules, whose runs had their own cutoff and k-meshes, with no correction. The electrons' responses are plain r²SCAN's. The spectrum is of independent electrons on a finer mesh, with the empty bands raised by HSE06's shift. Tauc's line is fitted where α is 100,000 to 400,000 per cm. The index is at 1550 nm, from that spectrum alone. The index leaves out the defects' absorption, below the Tauc gap or under 0.25 eV in r²SCAN. A nearly gapless cell's index can be a fifth from the others'.", "check_against_measurements": {"summary": "Against measurements on chalcogenide films and glasses, this method's mean error, and its root-mean-square error in a change, were: density 3% low and 4% (32 cases, and 1 with no value); Young's modulus 14% low and 20% (32 cases); index 7% high and 11% (18 cases); dielectric constant κ 4% high and 24% (8 cases, and 2 with no value); Tauc gap 22% low and 29% (27 cases). Over amorphous materials of all sorts, they were 1% high and 2% for 50 bond lengths, and 1% high and 13% for 53 coordination numbers. Between like materials the Tauc gap did no better than predicting no change. There were too few cases to judge dielectric constant κ. No formation energy or thermal conductivity was compared.", "properties": {"density": {"bar": "met", "least_change_taken_as_resolved": "10%"}, "Young's modulus": {"bar": "missed, with an error in a change of 20%, against a bar of 13% and 44% for predicting no change", "least_change_taken_as_resolved": "22%"}, "refractive index": {"bar": "missed, with an error in a change of 11%, against a bar of 3.5% and 22% for predicting no change", "least_change_taken_as_resolved": "13%"}, "mean bond length": {"bar": "missed, with an error in a change of 2.7% among films, against a bar of 2% and 22% for predicting no change", "least_change_taken_as_resolved": "4%"}, "mean coordination number": {"bar": "missed, with an error in a change of 13% (15% among films), against a bar of 10% and 69% for predicting no change", "least_change_taken_as_resolved": "17%"}}, "failed": {"Tauc gap, between like materials": "an error in a change of 29%, against a bar of 9% and 24% for predicting no change"}}, "atoms_in_the_cell": {"As": 32, "Ge": 18, "S": 19, "Se": 31}, "density_g_per_cm3": 4.037, "youngs_modulus_gpa": 20.2, "mean_coordination": 2.7, "mean_bond_length_angstrom": 2.382, "formation_energy_ev_per_atom": -0.098, "static_dielectric_constant": 9.892, "refractive_index": 2.734, "tauc_gap_ev": 1.554, "bulk_modulus_gpa": 17.438, "shear_modulus_gpa": 7.728, "electronic_dielectric_constant": 7.24, "hse06_gap_between_levels_at_gamma_ev": 1.477, "failures": [], "structure_from_the_learned_potential": {"cubic_cell_side_angstrom": 14.026, "positions_angstrom": {"As": [[4.83, 0.506, 0.429], [7.441, 4.019, 8.106], [12.724, 3.877, 11.192], [1.335, 10.663, 7.229], [13.695, 6.286, 13.749], [7.6, 10.46, 12.153], [8.293, 8.656, 9.148], [10.498, 9.99, 6.888], [2.827, 12.521, 6.472], [0.571, 4.32, 4.417], [1.411, 7.832, 11.17], [5.863, 6.719, 6.197], [3.658, 5.52, 6.675], [6.45, 3.192, 12.112], [0.318, 2.298, 10.157], [7.613, 1.049, 11.732], [11.534, 2.418, 5.4], [6.838, 12.097, 13.94], [0.612, 3.616, 2.009], [12.984, 8.195, 1.156], [13.48, 0.922, 5.011], [13.395, 11.23, 5.776], [12.522, 4.498, 1.026], [6.286, 13.933, 3.447], [13.625, 8.158, 9.43], [5.369, 12.301, 7.042], [1.118, 4.049, 11.649], [9.793, 2.001, 10.997], [2.149, 7.332, 2.887], [7.528, 6.657, 10.505], [12.567, 2.667, 13.353], [4.172, 2.369, 11.505]], "Ge": [[10.139, 11.39, 1.442], [2.531, 10.8, 11.076], [5.511, 3.0, 4.612], [4.208, 9.586, 5.513], [7.028, 4.956, 4.905], [4.49, 9.542, 0.487], [1.555, 5.695, 1.151], [7.711, 8.553, 13.673], [6.577, 0.754, 9.533], [11.503, 0.318, 8.297], [9.8, 6.885, 3.954], [1.671, 5.722, 9.922], [4.144, 3.483, 1.193], [12.727, 12.519, 2.647], [9.62, 13.975, 4.636], [10.344, 9.29, 10.321], [0.637, 13.035, 10.318], [9.164, 9.09, 1.63]], "S": [[12.374, 4.419, 4.845], [5.498, 10.068, 7.276], [10.32, 13.199, 6.827], [4.738, 0.873, 4.812], [6.029, 10.763, 1.628], [4.238, 3.378, 6.542], [4.63, 1.881, 9.386], [11.333, 10.699, 8.912], [1.136, 2.325, 5.306], [0.489, 0.687, 11.739], [8.667, 12.981, 0.871], [2.798, 12.629, 9.833], [10.777, 11.857, 3.61], [8.691, 8.979, 3.755], [4.518, 0.274, 12.279], [3.055, 8.91, 10.063], [12.393, 9.183, 5.928], [4.15, 4.281, 3.217], [2.942, 1.618, 0.998]], "Se": [[8.996, 4.916, 9.77], [7.537, 1.911, 3.316], [10.744, 7.255, 1.375], [9.737, 7.747, 7.452], [3.964, 11.257, 12.938], [0.192, 11.013, 11.503], [8.844, 6.779, 12.538], [10.191, 2.221, 13.357], [13.793, 13.489, 8.183], [13.832, 7.537, 3.33], [3.783, 11.65, 4.437], [13.059, 0.829, 2.628], [9.964, 10.705, 12.247], [2.128, 8.684, 6.139], [8.897, 4.466, 6.256], [3.919, 5.639, 9.103], [11.868, 7.572, 10.963], [5.575, 7.554, 13.924], [7.65, 12.543, 4.882], [2.347, 9.294, 1.462], [6.337, 2.628, 0.441], [0.404, 11.228, 3.601], [12.204, 11.947, 0.413], [3.45, 5.177, 13.77], [14.024, 6.031, 8.279], [11.768, 2.632, 7.812], [7.963, 1.674, 7.844], [6.248, 12.451, 9.309], [7.984, 5.538, 2.844], [5.281, 7.952, 4.225], [10.712, 13.841, 10.479]]}}, "structure_relaxed_by_dft": {"cubic_cell_side_angstrom": 14.063, "positions_angstrom": {"As": [[4.856, 0.492, 0.374], [7.448, 4.079, 8.115], [12.779, 3.917, 11.278], [1.332, 10.674, 7.257], [13.691, 6.269, 13.798], [7.566, 10.438, 12.199], [8.335, 8.712, 9.222], [10.56, 9.954, 6.937], [2.775, 12.568, 6.435], [0.66, 4.307, 4.42], [1.427, 7.722, 11.244], [5.91, 6.772, 6.206], [3.695, 5.559, 6.663], [6.435, 3.242, 12.068], [0.18, 2.223, 10.152], [7.639, 1.085, 11.722], [11.573, 2.516, 5.369], [6.815, 12.097, 13.977], [0.661, 3.589, 2.0], [13.03, 8.204, 1.168], [13.473, 0.949, 5.053], [13.39, 11.208, 5.834], [12.578, 4.476, 1.08], [6.302, 13.972, 3.453], [13.686, 8.215, 9.552], [5.299, 12.335, 7.02], [1.164, 3.96, 11.559], [9.795, 2.061, 10.954], [2.176, 7.293, 2.894], [7.58, 6.688, 10.584], [12.582, 2.669, 13.413], [4.166, 2.355, 11.49]], "Ge": [[10.143, 11.413, 1.497], [2.518, 10.767, 11.14], [5.569, 3.026, 4.564], [4.216, 9.612, 5.503], [7.048, 5.014, 4.868], [4.489, 9.519, 0.507], [1.565, 5.686, 1.118], [7.745, 8.555, 13.753], [6.591, 0.763, 9.515], [11.52, 0.349, 8.288], [9.856, 6.932, 3.966], [1.685, 5.691, 9.873], [4.199, 3.554, 1.135], [12.756, 12.549, 2.688], [9.678, 14.03, 4.715], [10.387, 9.36, 10.402], [0.596, 13.011, 10.37], [9.202, 9.127, 1.647]], "S": [[12.509, 4.491, 4.861], [5.462, 10.097, 7.311], [10.269, 13.229, 6.904], [4.762, 0.909, 4.804], [6.047, 10.757, 1.632], [4.281, 3.424, 6.48], [4.619, 1.876, 9.372], [11.421, 10.702, 8.952], [1.143, 2.307, 5.325], [0.386, 0.635, 11.782], [8.647, 12.976, 0.875], [2.767, 12.607, 9.89], [10.809, 11.903, 3.67], [8.769, 9.032, 3.788], [4.559, 0.264, 12.266], [3.055, 8.87, 10.14], [12.462, 9.114, 6.001], [4.208, 4.334, 3.164], [3.007, 1.678, 0.952]], "Se": [[9.021, 4.936, 9.789], [7.55, 1.934, 3.251], [10.785, 7.261, 1.422], [9.784, 7.728, 7.562], [3.935, 11.246, 13.016], [0.186, 11.011, 11.615], [8.899, 6.775, 12.625], [10.178, 2.381, 13.321], [13.795, 13.487, 8.221], [13.896, 7.554, 3.342], [3.792, 11.694, 4.439], [13.078, 0.827, 2.669], [9.928, 10.822, 12.276], [2.141, 8.692, 6.161], [8.913, 4.488, 6.258], [3.947, 5.65, 9.095], [11.899, 7.646, 11.078], [5.623, 7.533, 14.051], [7.687, 12.618, 4.906], [2.355, 9.293, 1.514], [6.366, 2.652, 0.365], [0.401, 11.282, 3.672], [12.215, 11.961, 0.459], [3.441, 5.212, 13.725], [14.043, 6.117, 8.288], [11.815, 2.665, 7.804], [7.986, 1.737, 7.849], [6.274, 12.504, 9.3], [8.039, 5.59, 2.809], [5.338, 7.994, 4.214], [10.696, 13.917, 10.464]]}}, "run_times": ["melt and quench on a learned NEP in LAMMPS, and an anneal on PET-MAD-S 1.6, 6 runs (100 atoms): 1,008 to 1,292 s each on 4 vCPUs (AMD EPYC).", "r²SCAN+rVV10 relaxation in VASP, 6 runs (100 atoms): 331 to 1,889 s each on 16 vCPUs (AMD EPYC, Intel Xeon).", "r²SCAN response to a field in VASP, 4 runs (100 atoms): 1,175 to 2,021 s each on 16 vCPUs (AMD EPYC, Intel Xeon).", "r²SCAN+rVV10 force constants in VASP, 4 runs (100 atoms): 351 to 1,100 s each on 16 vCPUs (AMD EPYC, Intel Xeon).", "r²SCAN+rVV10 elastic constants in VASP, 6 runs (100 atoms): 642 to 1,239 s each on 16 vCPUs (AMD EPYC, Intel Xeon).", "HSE06 levels in VASP, 4 runs (100 atoms): 134 to 193 s each on 16 vCPUs (AMD EPYC).", "r²SCAN optical spectrum in VASP, 4 runs (100 atoms): 520 to 685 s each on 16 vCPUs (AMD EPYC, Intel Xeon)."]}